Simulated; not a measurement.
{"formula": "Ba4IrO6", "space_group": "R-3c", "property": "band gap", "method": {"name": "HSE06, without phonons or spin–orbit coupling", "program": "The DFT code (and the DFT code for the ground state's spin–orbit coupling)", "known_error": "In our one test on a magnet of a 4d or 5d metal HSE06's gap was about 2 eV wider than the measured one, and in 44 magnetic insulators of 3d metals it missed by 0.7 eV on average."}, "notes": ["Whether the gap is direct is judged in the zone of the magnetic cell, which is twice as large as the crystal's primitive cell and folds its bands.", "HSE06 with spin–orbit coupling isn't set up here for magnets.", "Spin–orbit coupling, which is left out, may change this gap.", "An atomic sphere holds only a third to three quarters of a 4d or 5d ion's spin.", "The remaining notes are on the crystal's structure and ground state.", "The ground state's two gaps alone don't show whether spin–orbit coupling has inverted the bands.", "The magnetic orders were compared without spin–orbit coupling, which is strong on Ir, and can change which is lowest.", "r²SCAN can choose the wrong magnetic order, or give one to a crystal that really has none."], "caution": "Some of these results are doubtful; see the notes after them.", "values": {"band_gap_eV": 1.56, "gap_type": "direct", "least_direct_gap_eV": 1.56, "band_gap_with_spin_orbit_eV": null, "sizes_of_the_largest_moments_within_atomic_spheres_μB": {"Ir": 0.52}}, "structure": {"cell": {"a": 10.257, "c": 12.625}, "sites": [["Ba", "6a", 0, 0, 0.25], ["Ba", "18e", 0.3674, 0, 0.25], ["Ir", "6b", 0, 0, 0], ["O", "36f", 0.0219, 0.1764, 0.4065]], "relaxed_in": "r²SCAN", "starting_structure": "a calculated one from the Materials Project"}, "ground_state": {"method": "r²SCAN", "program": "The DFT code, and the DFT code for spin–orbit coupling, in r²SCAN's locally collinear form", "energy_above_hull_meV_per_atom": 0, "band_gap_eV": 0.36, "band_gap_with_spin_orbit_eV": 0.44, "magnetic_order": "antiferromagnetic"}, "notes_on_the_results": {"notes": ["HSE06 can hold up moments and open a false gap in a compound of a 4d or 5d metal that is really a metal, as many ruthenates and molybdates are.", "The remaining notes are on the crystal's structure and ground state.", "A distortion to a lower symmetry strains the crystal by up to 0.7% and shifts atoms by up to 0.04 Å, which is averaged out in the structure that is given.", "Spin–orbit coupling takes the ground state's largest spin moment from 0.47 to 0.15 μB.", "The two runs' gaps are 0.44 eV with the coupling and 0.37 eV without it. The gap with the coupling is given as it stands, so its difference from the ground state's own gap includes the change of PAW data. With the coupling, single spins ended up to 78° from their starting order and axis, so its changes include that.", "With spin–orbit coupling, Ir's spin density can point many ways within each atom, and r²SCAN has no unique form for that. The run with it takes the locally collinear form, which follows the spin's direction at each point. The gap and Ir's spin can depend strongly on that choice, and on the code. The projected form, which is the DFT code's default and takes only the spin along one axis, tends to give narrower gaps, and the multicollinear form wider ones. None is known to be the most accurate."]}, "run_times": {"this_property": ["HSE06 single point with band energies (44 atoms, 12 k-points, bands at 4 k-points, spin-polarised): 15 min on 32 vCPUs (Intel Xeon)."]}}